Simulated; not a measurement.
{"formula": "Cu2ZnSnSe4", "space_group": "I-42m", "property": "the optical frequencies, with the atoms that move in each", "method": {"name": "lattice dynamics at Γ, starting from the crystal as relaxed in r²SCAN0", "program": "our DFT code", "run_in": "r²SCAN0", "as_run": ["Our DFT code calculated the vibrations at Γ by perturbation theory in r²SCAN0, for the relaxed crystal. The force constants come from a coarser k-mesh than usual, on which soft polar vibrations come out too soft."], "in_general": "The harmonic frequencies at the zone centre of the primitive cell are calculated in the ground state's own method and magnetic order, for a metal or an insulator. They leave out the longitudinal shift, anharmonicity and the rest of the zone, so they can't show that a crystal is stable. Against 15 or more crystals' measurements, r²SCAN's and HSE06's highest frequency was typically 2 or 3% off, more if soft. Our DFT code gives the force constants, or VASP the forces on displaced atoms, from which our own scripts take them. The scripts impose the crystal's symmetry and the acoustic sum rule, and find the modes."}, "values": {"lowest_optical_vibration_at_Γ_in_cm⁻¹": 60, "highest_vibration_at_Γ_without_the_longitudinal_shift_in_cm⁻¹": 247}, "structure": {"cell": {"a": 5.672, "c": 11.442}, "sites": [["Cu", "4d", 0, 0.5, 0.25], ["Zn", "2a", 0, 0, 0], ["Sn", "2b", 0, 0, 0.5], ["Se", "8i", 0.2442, 0.2442, 0.1313]], "relaxed_in": "r²SCAN0", "starting_structure": "a calculated one from the Materials Project"}, "notes_on_the_results": {"notes": ["Our DFT code calculated the vibrations at Γ by perturbation theory in r²SCAN0, for the relaxed crystal. The force constants come from a coarser k-mesh than usual, on which soft polar vibrations come out too soft.", "Optical vibrations at Γ in cm⁻¹, each with the element that has the largest share of its kinetic energy: 60 (×2, 36% Cu), 68 (76% Cu), 83 (36% Zn), 89 (×2, 43% Cu), 142 (80% Cu), 151 (×2, 52% Cu), 170 (100% Se), 179 (×2, 53% Se), 184 (100% Se), 197 (×2, 61% Se), 201 (100% Se), 203 (76% Se), 222 (50% Se), 234 (×2, 59% Se), 247 (55% Se).", "Each element's frequency in cm⁻¹, if one of its atoms moved in every primitive cell, all in step, with the other atoms held, as a root mean square over sites and directions: Cu 126, Zn 154, Sn 167 and Se 172. The root mean square of all the frequencies at Γ, with the three acoustic ones as zero, is 159 cm⁻¹."], "on_the_method": {"caveats": ["This is the stannite ordering. Neutron studies find the kesterite ordering, with Cu and Zn partly mixed."]}}, "run_times": {"this_calculation": ["Our DFT code, r²SCAN0 DFPT Γ-point phonons with their ground state (8 atoms, 32 k-points): 8.8 min on 16 vCPUs (AMD EPYC)."]}}